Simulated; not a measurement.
{"subject": "Diffusion of Cu in place of Ru, with one Ru vacancy, along the coincidence interface of RuAl(110) with N-terminated TiN(111)", "series": ["Vacancies, alone or with a guest, diffusing along the coincidence interface of RuAl(110) with N-terminated TiN(111), in which the moving element changes", "Diffusion of Cu in place of Ru, with one Ru vacancy, along interfaces of RuAl (CsCl type), in which the liner or cap changes"], "method": "Plane-wave PAW r²SCAN, at a cutoff of 510 eV, with no spin–orbit coupling, zero-point energy, tunnelling or entropy. The periodic cell has 303 sites and one defect, 8.9 Å from its images. Its size is fixed, as are the atoms at its second interface, 12.1 Å away through the RuAl and 8.9 Å on the other side. The perfect crystal's cell has 128 sites, and meshes that are about as dense. The perfect crystal's lowest form was also relaxed in r²SCAN in a cell of 432 sites. That changes its lowest energy by -0.15 eV in r²SCAN, and the segregation energies count from there. PBEsol and RPBE take r²SCAN's change. The perfect crystal's barriers are still the smaller cell's. A learned potential proposed the defect's forms and the hops between them, some of several atoms at once, from 4.5 Å into the RuAl, where heights are negative, to 1.0 Å beyond the interface. The guest wasn't tried on the sites of the TiN or inside that, where it may lie lower. An optimiser of ours then relaxed on r²SCAN's forces the forms that might be lowest, and the forms and saddles of the lowest routes, aiming at 0.03 eV/Å, on 3 k-points and with a Gaussian smearing of 0.25 eV. Those runs had no spin. It passed by those of the host's hops that the potential, corrected by the case's DFT results, put about 0.3 eV or more under their route's top. Hops in which atoms pass from site to site in a ring round the cell, or that take an antisite about half its width from the rest of the defect, were left out. Each relaxed hop was traced from end to end, in steps that move no atom by more than about 1 Å, so a short one may have no points but its ends and its top. No frequencies were calculated. Each energy is a single point on 18 k-points, with a search for lower electronic states, extrapolated from a smearing of 0.15 eV. There the program solves a few k-points and interpolates to the rest, and the search's trials take a coarser mesh. The other methods are such single points on r²SCAN's deciding structures, on 18 k-points, scaled to their own volume of RuAl: PBEsol (480 eV, lengths × 0.9975) and RPBE (480 eV, lengths × 1.0131). Lengths, charges and moments are r²SCAN's. A route is a chain of hops that carries Cu on without end, at least partly along the named direction, and its migration barrier is its highest point over that defect's lowest form. A guest and its vacancy or extra atom travel together, within about half the cell's width, so routes on which they part are left out. Of the host's atoms only Ru was sent from site to site, so forms and routes with antisites weren't sought, though any that turned up count. They could raise or lower the barrier. Each migration barrier counts from the lowest state in its own cell, so where the interface binds the mover it can have a higher one than the crystal and still carry more.", "known_errors": "In random cases without a gap, a second search, twice as hard and on another potential, changed the easiest direction's value by 0.03 eV on average (2% of the mean value), and by over 0.1 eV in 4 of 32, and the other direction's by 0.02 eV on average (1% of the mean value), and by over 0.1 eV in 3 of 32. In tests, mostly of metals' grain boundaries, a new search in a cell of about twice the area changed the easiest direction's value by 0.15 eV on average (8% of the mean value), and by over 0.1 eV in 7 of 12, and the other direction's by 0.13 eV on average (6% of the mean value), and by over 0.1 eV in 3 of 11. One ordered boundary or interface at 0 K isn't a real one, which is more disordered and has many routes. ", "lab_check": "This sort missed its lab check, of activation energies along wires' interfaces. Differences between liners or caps were off by 0.39 eV, or 128% of their measured size. Real liners and caps are often amorphous, and ours are crystals.", "clean_interface": {"method": "r²SCAN", "surface_cells_of_wire_and_partner": [13, 21], "angle_between_their_shortest_lattice_vectors_deg": 11.3, "wire_strain_percent": 0, "partner_principal_strains_percent": [1.7, -1.2], "wire_thickness_A": 12.1, "partner_thickness_A": 8.9, "wire_atoms_in_a_full_layer": 26, "wire_atoms_added_at_the_interface": 0, "wires_outer_layers": [{"atoms": 26, "spacing_from_the_partners_first_layer_A": 1.68}], "pairs_across_the_interface": {"Al-N": {"shortest_A": 1.88, "within_2.3_A": {"pairs_per_nm2": 9.2, "mean_A": 2.01}}, "Al-Ti": {"shortest_A": 2.77, "within_3.37_A": {"pairs_per_nm2": 12.8, "mean_A": 3.13}}, "Ru-N": {"shortest_A": 1.94, "within_2.6_A": {"pairs_per_nm2": 14.1, "mean_A": 2.15}}, "Ru-Ti": {"shortest_A": 2.65, "within_3.67_A": {"pairs_per_nm2": 20.2, "mean_A": 3.22}}}, "work_of_separation_J_m2": 2.64, "work_of_parting_one_layer_within_the_wire_J_m2": 4.56, "found_by": "learned potentials' searches over translations and the number of the wire's formula units, with the lowest forms relaxed in r²SCAN. The orientation and termination were chosen, and the interface was kept sharp."}, "doubts": ["Some of these results are doubtful; see the notes after them."], "in_the_perfect_crystal": [{"defect": "Cu in place of Ru, with one Ru vacancy", "searched": {"PET-MAD": {"starts": 20, "forms": 6, "paths": 9}, "r²SCAN": {"forms": 6, "paths": 5}}, "forms": [{"form": "A", "Cu": {"neighbours_A": {"Al": [2.61, 2.61, 2.61, 2.61, 2.68, 2.68, 2.68, 2.68], "Ru": [2.89, 2.9, 2.9, 2.9, 2.9]}, "next_atom_beyond_those_A": 4.17, "Voronoi_volume_A3": 14.0, "from_the_nearest_Ru_site_A": 0.07, "Bader_charge_e": -0.76}, "emptiest_Ru_site_before_it_was_emptied": {"neighbours_A": {"Al": [2.58, 2.58, 2.58, 2.58, 2.58, 2.58, 2.58, 2.58], "Ru": [2.98, 2.98, 2.98, 2.98, 2.98, 2.98]}, "next_atom_beyond_those_A": 4.22, "Voronoi_volume_A3": 13.3}, "nearest_atom_to_that_site_now_A": 2.6, "Cu_to_that_A": 3.05, "over_the_lowest_form_eV": {"r²SCAN": 0.0}}, {"form": "B", "Cu": {"neighbours_A": {"Al": [2.64, 2.64, 2.64, 2.64, 2.64, 2.64, 2.64, 2.64], "Ru": [2.93, 2.93, 2.93, 2.93, 2.93, 2.93]}, "next_atom_beyond_those_A": 4.22, "Voronoi_volume_A3": 13.7, "from_the_nearest_Ru_site_A": 0.0, "Bader_charge_e": -0.67}, "emptiest_Ru_site_before_it_was_emptied": {"neighbours_A": {"Al": [2.58, 2.58, 2.58, 2.58, 2.58, 2.58, 2.58, 2.58], "Ru": [2.98, 2.98, 2.98, 2.98, 2.98, 2.98]}, "next_atom_beyond_those_A": 4.22, "Voronoi_volume_A3": 13.3}, "nearest_atom_to_that_site_now_A": 2.58, "Cu_to_that_A": 5.97, "over_the_lowest_form_eV": {"r²SCAN": 0.04}}, {"form": "C", "Cu": {"neighbours_A": {"Al": [2.64, 2.64, 2.64, 2.64, 2.64, 2.64, 2.64, 2.64], "Ru": [2.92, 2.93, 2.93, 2.93, 2.93, 2.93]}, "next_atom_beyond_those_A": 4.22, "Voronoi_volume_A3": 13.7, "from_the_nearest_Ru_site_A": 0.0, "Bader_charge_e": -0.71}, "emptiest_Ru_site_before_it_was_emptied": {"neighbours_A": {"Al": [2.58, 2.58, 2.58, 2.58, 2.58, 2.58, 2.58, 2.58], "Ru": [2.98, 2.98, 2.98, 2.98, 2.98, 2.98]}, "next_atom_beyond_those_A": 4.22, "Voronoi_volume_A3": 13.3}, "nearest_atom_to_that_site_now_A": 2.61, "Cu_to_that_A": 7.31, "over_the_lowest_form_eV": {"r²SCAN": 0.07}}, {"form": "D", "Cu": {"neighbours_A": {"Al": [2.63, 2.63, 2.64, 2.64, 2.64, 2.64, 2.65, 2.65], "Ru": [2.91, 2.91, 2.93, 2.93, 2.94, 2.94]}, "next_atom_beyond_those_A": 4.21, "Voronoi_volume_A3": 13.7, "from_the_nearest_Ru_site_A": 0.01, "Bader_charge_e": -0.7}, "emptiest_Ru_site_before_it_was_emptied": {"neighbours_A": {"Al": [2.58, 2.58, 2.58, 2.58, 2.58, 2.58, 2.58, 2.58], "Ru": [2.98, 2.98, 2.98, 2.98, 2.98, 2.98]}, "next_atom_beyond_those_A": 4.22, "Voronoi_volume_A3": 13.3}, "nearest_atom_to_that_site_now_A": 2.58, "Cu_to_that_A": 4.21, "over_the_lowest_form_eV": {"r²SCAN": 0.08}}], "main_hops": [{"hop": 1, "between_forms": ["A", "A"], "atoms_that_move_A": [["Cu", 3.12]], "Cu_at_the_top": {"neighbours_A": {"Al": [2.37, 2.37, 2.37, 2.37]}, "next_atom_beyond_those_A": 3.28, "Voronoi_volume_A3": 17.9, "Bader_charge_e": -0.85}, "top_over_its_two_ends_eV": {"r²SCAN": [1.79, 1.79]}, "top_over_the_lowest_form_eV": {"r²SCAN": 1.79}}, {"hop": 2, "between_forms": ["one that isn't listed", "D"], "atoms_that_move_A": [["Ru", 2.98]], "Ru_at_the_top": {"neighbours_A": {"Al": [2.38, 2.38, 2.38, 2.38]}, "next_atom_beyond_those_A": 3.29, "Voronoi_volume_A3": 17.6, "Bader_charge_e": -1.58}, "top_over_the_lowest_form_eV": {"r²SCAN": 2.25}}, {"hop": 3, "between_forms": ["A", "D"], "atoms_that_move_A": [["Ru", 2.94]], "Ru_at_the_top": {"neighbours_A": {"Al": [2.37, 2.37, 2.39, 2.39]}, "next_atom_beyond_those_A": 3.24, "Voronoi_volume_A3": 17.7, "Bader_charge_e": -1.61}, "top_over_its_two_ends_eV": {"r²SCAN": [2.27, 2.19]}, "top_over_the_lowest_form_eV": {"r²SCAN": 2.27}}], "lowest_route_in_any_direction": {"hops_in_a_repeat": 7, "repeat_A": 2.98, "highest_hop": 3, "migration_barrier_eV": {"r²SCAN": 2.27, "PBEsol": 2.35, "RPBE": 2.11}}}], "at_the_interface": [{"defect": "Cu in place of Ru, with one Ru vacancy", "searched": {"PET-MAD": {"starts": 292, "forms": 266, "paths": 492}, "r²SCAN": {"forms": 20, "paths": 11, "further_tops_looked_at": 17}}, "forms": [{"form": "A", "Cu": {"height_A": -0.94, "neighbours_A": {"N": [2.19, 2.25]}, "next_atom_beyond_those_A": 2.51, "Voronoi_volume_A3": 11.9, "from_the_nearest_Ru_site_A": 0.23, "Bader_charge_e": -0.41}, "emptiest_Ru_site_before_it_was_emptied": {"height_A": -0.63, "neighbours_A": {"N": [2.05, 2.26, 2.44], "Al": [2.56, 2.6, 2.63]}, "next_atom_beyond_those_A": 2.73, "Voronoi_volume_A3": 12.2}, "nearest_atom_to_that_site_now_A": 1.98, "Cu_to_that_A": 2.94, "over_the_lowest_form_eV": {"r²SCAN": 0.0}}, {"form": "B", "Cu": {"height_A": -0.96, "neighbours_A": {"N": [1.94]}, "next_atom_beyond_those_A": 2.49, "Voronoi_volume_A3": 12.5, "from_the_nearest_Ru_site_A": 0.07, "Bader_charge_e": -0.51}, "emptiest_Ru_site_before_it_was_emptied": {"height_A": -0.88, "neighbours_A": {"N": [1.98]}, "next_atom_beyond_those_A": 2.53, "Voronoi_volume_A3": 12.8}, "nearest_atom_to_that_site_now_A": 1.91, "Cu_to_that_A": 4.24, "over_the_lowest_form_eV": {"r²SCAN": 0.69}}, {"form": "C", "Cu": {"height_A": -0.95, "neighbours_A": {"N": [1.96]}, "next_atom_beyond_those_A": 2.52, "Voronoi_volume_A3": 12.8, "from_the_nearest_Ru_site_A": 0.1, "Bader_charge_e": -0.4}, "emptiest_Ru_site_before_it_was_emptied": {"height_A": -0.93, "neighbours_A": {"N": [1.97]}, "next_atom_beyond_those_A": 2.53, "Voronoi_volume_A3": 12.7}, "nearest_atom_to_that_site_now_A": 1.86, "Cu_to_that_A": 4.27, "over_the_lowest_form_eV": {"r²SCAN": 0.8}}, {"form": "D", "Cu": {"height_A": -0.96, "neighbours_A": {"N": [1.95]}, "next_atom_beyond_those_A": 2.47, "Voronoi_volume_A3": 12.8, "from_the_nearest_Ru_site_A": 0.11, "Bader_charge_e": -0.43}, "emptiest_Ru_site_before_it_was_emptied": {"height_A": -2.92, "neighbours_A": {"Al": [2.49, 2.5, 2.56, 2.57, 2.58, 2.58, 2.6, 2.6], "Ru": [2.97, 2.99, 3.0, 3.0, 3.02, 3.02]}, "next_atom_beyond_those_A": 3.76, "Voronoi_volume_A3": 13.1}, "nearest_atom_to_that_site_now_A": 2.35, "Cu_to_that_A": 4.03, "over_the_lowest_form_eV": {"r²SCAN": 2.2}}, {"form": "E", "Cu": {"height_A": -0.92, "neighbours_A": {"N": [1.93]}, "next_atom_beyond_those_A": 2.53, "Voronoi_volume_A3": 13.3, "from_the_nearest_Ru_site_A": 0.14, "Bader_charge_e": -0.5}, "emptiest_Ru_site_before_it_was_emptied": {"height_A": -2.88, "neighbours_A": {"Al": [2.53, 2.57, 2.59, 2.6, 2.6, 2.61, 2.61, 2.62], "Ru": [2.86, 2.94, 2.95, 3.0, 3.02, 3.05]}, "next_atom_beyond_those_A": 3.89, "Voronoi_volume_A3": 13.3}, "nearest_atom_to_that_site_now_A": 2.56, "Cu_to_that_A": 2.96, "over_the_lowest_form_eV": {"r²SCAN": 2.24}}], "main_hops": [{"hop": 1, "between_forms": ["B", "C"], "atoms_that_move_A": [["Cu", 4.27]], "Cu_at_the_top": {"height_A": -0.23, "neighbours_A": {"N": [1.9, 1.93], "Al": [2.14, 2.15]}, "next_atom_beyond_those_A": 2.46, "Voronoi_volume_A3": 12.8, "Bader_charge_e": -0.24}, "top_over_its_two_ends_eV": {"r²SCAN": [3.68, 3.57]}, "top_over_the_lowest_form_eV": {"r²SCAN": 4.38}}, {"hop": 2, "between_forms": ["E", "D"], "atoms_that_move_A": [["Ru", 2.93]], "Ru_at_the_top": {"height_A": -2.79, "neighbours_A": {"Al": [2.36, 2.36, 2.4, 2.47]}, "next_atom_beyond_those_A": 3.02, "Voronoi_volume_A3": 17.6, "Bader_charge_e": -1.58}, "top_over_its_two_ends_eV": {"r²SCAN": [2.2, 2.24]}, "top_over_the_lowest_form_eV": {"r²SCAN": 4.44}}], "lowest_route_along_[001]": {"hops_in_a_repeat": 18, "repeat_A": {"[001]": 2.98, "[1-10]": 8.44}, "highest_hop": 2, "migration_barrier_eV": {"r²SCAN": 4.44, "PBEsol": 4.31, "RPBE": 4.11}}, "lowest_route_along_[1-10]": {"hops_in_a_repeat": 18, "repeat_A": {"[001]": 2.98, "[1-10]": 8.44}, "highest_hop": 2, "migration_barrier_eV": {"r²SCAN": 4.44, "PBEsol": 4.31, "RPBE": 4.11}}}], "result": {"in the perfect crystal": {"migration_barrier_eV": {"r²SCAN": 2.27, "PBEsol": 2.35, "RPBE": 2.11}}, "along [001]": {"migration_barrier_eV": {"r²SCAN": 4.44, "PBEsol": 4.31, "RPBE": 4.11}}, "along [1-10]": {"migration_barrier_eV": {"r²SCAN": 4.44, "PBEsol": 4.31, "RPBE": 4.11}}, "segregation_energy_eV_negative_if_bound": {"r²SCAN": -2.23, "PBEsol": -2.1, "RPBE": -2.09}, "easiest_top_over_the_lowest_state_in_the_perfect_crystal_eV": {"r²SCAN": 2.2, "PBEsol": 2.21, "RPBE": 2.02}, "easiest_direction_less_the_perfect_crystal_eV": {"r²SCAN": 2.16, "PBEsol": 1.97, "RPBE": 2.0}, "agreement": "The methods agree on the sign. In r²SCAN, PBEsol and RPBE the migration barrier is higher along the interface. They span 0.19 eV, or 9% of the largest.", "with_the_segregation_energy_counted": {"about": "That difference plus the segregation energy is the change in the activation energy of the flux that this defect carries, while it's dilute and in equilibrium with the perfect crystal. A strongly bound one soon fills its sites, and then gains less. Another defect may carry more.", "easiest_direction_less_the_perfect_crystal_eV": {"r²SCAN": -0.07, "PBEsol": -0.14, "RPBE": -0.09}, "agreement": "The methods agree on the sign. In r²SCAN, PBEsol and RPBE that flux has a lower activation energy along the interface. They span 0.07 eV, or 50% of the largest."}, "log10_rates": {"about": "The common logarithm of (kT/h) exp(−E/kT), per second, with that migration barrier as E. The prefactor is assumed, and entropies and correlation are left out, so it may be off by a few powers of ten. It's for a defect that is already there.", "at_100_C": {"easiest direction": {"r²SCAN": -47.1, "PBEsol": -45.3, "RPBE": -42.6, "spread": 4.5}, "perfect crystal": {"r²SCAN": -17.8, "PBEsol": -18.8, "RPBE": -15.6, "spread": 3.2}}, "at_400_C": {"easiest direction": {"r²SCAN": -20.1, "PBEsol": -19.1, "RPBE": -17.6, "spread": 2.5}, "perfect crystal": {"r²SCAN": -3.8, "PBEsol": -4.4, "RPBE": -2.7, "spread": 1.7}}}}, "structures": {"of": "Cu in place of Ru, with one Ru vacancy, at the interface, relaxed in r²SCAN", "cell_A": [[-2.9827, 8.4365, 0.0], [-17.8964, -4.2182, 0.0], [0.0428, -0.6317, 20.9972]], "interface_at_z_A": 10.5, "symbols": "Al Al Al Al Al Al Al Al Al Al Al Al Al Ti Ti Ti Ti Ti Ti Ti Ti Ti Ti Ti Ti Ti Ti Ti Ti Ti Ti Ti Ti Ti N N N N N N N N N N N N N N N N N N N N N Ru Ru Ru Ru Ru Ru Ru Ru Ru Ru Ru Ru Ru Al Al Al Al Al Al Al Al Al Al Al Al Al Al Al Al Al Al Al Al Al Al Al Al Al Al Al Al Al Al Al Al Al Al Al Al Al Al Al Al Al Al Al Al Al Al Al Al Al Al Al Al Al Al Al Al Al Al Al Al Al Al Al Al Al N N N N N N N N N N N N N N N N N N N N N Ti Ti Ti Ti Ti Ti Ti Ti Ti Ti Ti Ti Ti Ti Ti Ti Ti Ti Ti Ti Ti N N N N N N N N N N N N N N N N N N N N N Ti Ti Ti Ti Ti Ti Ti Ti Ti Ti Ti Ti Ti Ti Ti Ti Ti Ti Ti Ti Ti N N N N N N N N N N N N N N N N N N N N N Ru Ru Ru Ru Ru Ru Ru Ru Ru Ru Ru Ru Ru Ru Ru Ru Ru Ru Ru Ru Ru Ru Ru Ru Ru Ru Ru Ru Ru Ru Ru Ru Ru Ru Ru Ru Ru Ru Ru Ru Ru Ru Ru Ru Ru Ru Ru Ru Ru Ru Ru Ru Ru Ru Ru Ru Ru Ru Ru Ru Ru Ru Ru Cu", "lowest_form_A": [[4.07, -2.96, 20.23], [7.05, -7.25, 20.27], [7.02, -2.95, 20.13], [10.07, -7.24, 20.22], [9.94, -2.94, 20.15], [10.05, 1.24, 20.07], [12.95, -2.95, 20.23], [12.98, 1.25, 20.24], [15.9, -2.94, 20.19], [15.91, 1.29, 20.24], [18.9, -2.94, 20.0], [1.04, -3.0, 20.2], [4.07, -7.22, 20.16], [9.65, 1.23, 17.33], [9.64, -6.64, 17.4], [6.63, -6.01, 17.51], [14.61, 2.84, 17.38], [14.6, -4.99, 17.34], [11.64, -4.39, 17.37], [8.69, -3.79, 17.4], [5.67, -3.2, 17.34], [4.65, -8.25, 17.39], [19.56, -3.42, 17.26], [16.62, -2.8, 17.28], [13.67, -2.16, 17.41], [10.69, -1.56, 17.45], [7.67, -1.01, 17.46], [4.68, -0.43, 17.42], [3.65, -5.4, 17.45], [18.61, -0.58, 17.48], [15.66, 0.02, 17.44], [12.64, 0.64, 17.35], [2.67, -2.58, 17.34], [17.58, 2.24, 17.33], [12.95, -5.62, 18.62], [10.05, -4.92, 18.53], [7.0, -4.25, 18.61], [17.94, -3.88, 18.43], [14.98, -3.34, 18.5], [12.02, -2.62, 18.53], [9.03, -2.16, 18.51], [5.99, -1.6, 18.4], [4.98, -6.58, 18.49], [2.0, -6.07, 18.4], [16.96, -1.17, 18.32], [13.97, -0.44, 18.32], [10.95, 0.21, 18.43], [7.99, 0.69, 18.52], [8.03, -7.13, 18.57], [3.89, -3.72, 18.49], [0.98, -3.05, 18.32], [15.96, 1.76, 18.38], [12.97, 2.33, 18.62], [3.01, -0.92, 18.32], [3.0, -8.7, 18.33], [2.6, -5.1, 20.08], [2.6, -0.89, 20.22], [5.61, -5.18, 19.99], [5.53, -0.87, 20.19], [8.58, -5.18, 19.93], [8.48, -0.85, 20.08], [11.48, -5.02, 20.03], [11.48, -0.91, 20.07], [14.46, -5.02, 19.99], [14.42, -0.83, 20.17], [17.39, -5.05, 20.1], [17.35, -0.87, 20.23], [17.5, 3.38, 20.18], [4.02, -0.25, 1.32], [6.97, -4.48, 1.25], [7.02, -0.25, 1.25], [9.95, -4.46, 1.27], [9.97, -0.25, 1.21], [12.97, -4.46, 1.29], [12.91, -0.25, 1.28], [15.92, -4.45, 1.28], [15.89, -0.24, 1.36], [18.85, -4.46, 1.27], [18.95, -0.24, 1.27], [0.98, -0.25, 1.31], [4.0, -4.48, 1.25], [6.98, -6.58, 3.35], [6.98, -2.37, 3.32], [9.99, -6.58, 3.34], [9.95, -2.37, 3.33], [9.97, 1.86, 3.33], [12.96, -2.36, 3.35], [12.92, 1.86, 3.34], [15.94, -2.35, 3.35], [15.92, 1.86, 3.36], [18.89, -2.36, 3.33], [1.01, -2.36, 3.35], [3.97, -6.58, 3.33], [4.0, -2.36, 3.34], [6.98, -4.48, 5.46], [6.99, -0.26, 5.47], [9.96, -4.47, 5.46], [9.95, -0.26, 5.47], [12.98, -4.47, 5.48], [12.95, -0.25, 5.5], [15.94, -4.47, 5.52], [15.93, -0.24, 5.49], [18.87, -4.48, 5.47], [18.9, -0.25, 5.51], [1.02, -0.26, 5.46], [3.98, -4.48, 5.49], [4.01, -0.26, 5.49], [6.94, -2.38, 7.53], [10.01, -6.58, 7.54], [9.99, -2.37, 7.46], [9.96, 1.85, 7.54], [13.0, -2.34, 7.54], [12.9, 1.86, 7.56], [15.93, -2.36, 7.64], [15.96, 1.85, 7.52], [18.88, -2.37, 7.6], [1.01, -2.39, 7.62], [3.96, -6.6, 7.49], [3.99, -2.37, 7.57], [7.01, -6.59, 7.5], [7.02, -0.29, 9.78], [10.01, -4.51, 9.56], [9.99, -0.31, 9.61], [12.95, -4.45, 9.57], [12.95, -0.23, 9.6], [15.87, -4.49, 9.77], [16.02, -0.07, 9.79], [18.95, -4.5, 9.67], [18.92, -0.25, 9.73], [0.92, -0.4, 9.54], [3.99, -4.55, 9.56], [3.99, -0.23, 9.64], [6.98, -4.49, 9.6], [7.99, -7.18, 11.48], [4.99, -6.52, 11.47], [2.02, -5.82, 11.36], [12.94, -5.54, 11.19], [9.95, -4.99, 11.41], [7.02, -4.4, 11.48], [4.08, -3.7, 11.26], [18.93, 1.04, 11.22], [17.92, -3.93, 11.26], [14.98, -3.45, 11.36], [11.95, -2.79, 11.48], [8.95, -2.06, 11.48], [6.01, -1.37, 11.4], [3.03, -0.84, 11.31], [20.82, -4.49, 11.18], [16.9, -1.06, 11.29], [13.9, -0.59, 11.25], [10.92, 0.12, 11.29], [7.97, 0.65, 11.37], [15.88, 1.6, 11.16], [12.96, 2.37, 11.2], [6.35, 0.19, 12.53], [6.34, -7.62, 12.4], [3.32, -7.02, 12.38], [11.3, 1.76, 12.45], [11.31, -6.07, 12.42], [8.33, -5.46, 12.47], [5.33, -4.86, 12.46], [2.33, -4.24, 12.47], [16.25, 3.37, 12.38], [16.27, -4.47, 12.45], [13.28, -3.86, 12.45], [10.26, -3.25, 12.35], [7.3, -2.64, 12.3], [4.34, -2.03, 12.32], [1.34, -1.45, 12.26], [18.25, -2.22, 12.34], [15.23, -1.67, 12.35], [12.24, -1.06, 12.39], [9.29, -0.43, 12.52], [17.23, 0.6, 12.34], [14.27, 1.19, 12.31], [9.65, -6.59, 13.75], [6.66, -6.01, 13.74], [3.68, -5.39, 13.7], [14.6, -5.01, 13.69], [11.63, -4.4, 13.72], [8.65, -3.79, 13.74], [5.66, -3.16, 13.69], [2.68, -2.54, 13.62], [19.56, -3.38, 13.62], [16.59, -2.77, 13.65], [13.62, -2.19, 13.67], [10.64, -1.59, 13.71], [7.66, -0.99, 13.74], [4.67, -0.37, 13.74], [4.64, -8.22, 13.66], [18.58, -0.56, 13.64], [15.6, 0.02, 13.62], [12.62, 0.62, 13.64], [9.65, 1.25, 13.7], [17.59, 2.24, 13.59], [14.6, 2.8, 13.61], [8.0, 0.73, 14.96], [7.98, -7.12, 14.98], [4.99, -6.51, 14.93], [12.95, 2.31, 14.87], [12.97, -5.54, 14.91], [10.01, -4.94, 14.93], [7.0, -4.34, 14.94], [4.01, -3.72, 14.9], [3.01, -8.76, 14.81], [17.91, -3.95, 14.83], [14.93, -3.33, 14.89], [11.97, -2.72, 14.93], [8.98, -2.12, 14.94], [6.01, -1.52, 14.92], [3.01, -0.92, 14.86], [2.0, -5.93, 14.86], [16.95, -1.1, 14.85], [13.95, -0.5, 14.86], [10.97, 0.11, 14.91], [1.01, -3.1, 14.85], [15.9, 1.71, 14.84], [11.31, -6.05, 16.16], [8.32, -5.46, 16.19], [5.33, -4.89, 16.17], [16.26, -4.48, 16.1], [13.29, -3.84, 16.14], [10.31, -3.24, 16.16], [7.33, -2.67, 16.15], [4.33, -2.05, 16.1], [3.34, -7.07, 16.06], [18.25, -2.24, 16.05], [15.28, -1.63, 16.08], [12.3, -1.03, 16.11], [9.32, -0.45, 16.14], [6.34, 0.15, 16.16], [6.34, -7.65, 16.13], [2.34, -4.28, 16.09], [17.26, 0.56, 16.05], [14.29, 1.18, 16.07], [11.32, 1.78, 16.11], [1.34, -1.42, 16.05], [19.23, -5.07, 16.04], [2.51, -2.36, 1.21], [5.47, -6.58, 1.22], [5.52, -2.39, 1.18], [8.5, -6.56, 1.23], [8.47, -2.39, 1.16], [8.5, 1.89, 1.19], [11.44, -2.39, 1.21], [11.42, 1.88, 1.16], [14.42, -2.36, 1.22], [14.4, 1.88, 1.25], [17.42, -2.33, 1.18], [17.4, 1.86, 1.22], [2.47, -6.58, 1.17], [2.51, -0.25, 3.37], [5.48, -4.48, 3.35], [5.5, -0.26, 3.36], [8.47, -4.47, 3.35], [8.48, -0.26, 3.32], [11.46, -4.47, 3.36], [11.44, -0.25, 3.34], [14.44, -4.46, 3.37], [14.42, -0.25, 3.39], [17.4, -4.46, 3.37], [17.43, -0.25, 3.38], [17.4, 3.97, 3.37], [2.5, -4.47, 3.36], [5.48, -6.59, 5.44], [5.48, -2.37, 5.46], [8.49, -6.59, 5.44], [8.46, -2.36, 5.43], [11.46, -6.58, 5.45], [11.48, -2.36, 5.43], [11.46, 1.86, 5.46], [14.46, -2.36, 5.48], [14.42, 1.85, 5.47], [17.41, -2.36, 5.49], [17.43, 1.85, 5.47], [2.47, -6.58, 5.45], [2.5, -2.37, 5.49], [5.49, -4.49, 7.6], [5.52, -0.26, 7.63], [8.48, -4.47, 7.59], [8.45, -0.28, 7.61], [11.48, -4.47, 7.56], [11.46, -0.25, 7.59], [14.47, -4.48, 7.67], [14.48, -0.2, 7.67], [17.43, -4.52, 7.7], [17.4, -0.24, 7.69], [20.38, -4.5, 7.55], [2.46, -4.46, 7.66], [2.5, -0.28, 7.62], [5.47, -2.35, 9.71], [8.43, -6.61, 9.63], [8.56, -2.37, 9.57], [11.5, -6.61, 9.7], [11.51, -2.4, 9.63], [11.35, 1.78, 9.82], [14.46, -2.28, 9.75], [17.47, -2.38, 9.75], [2.55, -6.66, 9.64], [2.6, -2.35, 9.91], [5.42, -6.62, 9.57], [14.42, 1.88, 9.56]], "top_of_the_easiest_route_A": [[4.07, -2.96, 20.23], [7.05, -7.25, 20.27], [7.02, -2.95, 20.13], [10.07, -7.24, 20.22], [9.94, -2.94, 20.15], [10.05, 1.24, 20.07], [12.95, -2.95, 20.23], [12.98, 1.25, 20.24], [15.9, -2.94, 20.19], [15.91, 1.29, 20.24], [18.9, -2.94, 20.0], [1.04, -3.0, 20.2], [4.07, -7.22, 20.16], [9.65, 1.23, 17.33], [9.64, -6.64, 17.4], [6.63, -6.01, 17.51], [14.61, 2.84, 17.38], [14.6, -4.99, 17.34], [11.64, -4.39, 17.37], [8.69, -3.79, 17.4], [5.67, -3.2, 17.34], [4.65, -8.25, 17.39], [19.56, -3.42, 17.26], [16.62, -2.8, 17.28], [13.67, -2.16, 17.41], [10.69, -1.56, 17.45], [7.67, -1.01, 17.46], [4.68, -0.43, 17.42], [3.65, -5.4, 17.45], [18.61, -0.58, 17.48], [15.66, 0.02, 17.44], [12.64, 0.64, 17.35], [2.67, -2.58, 17.34], [17.58, 2.24, 17.33], [12.95, -5.62, 18.62], [10.05, -4.92, 18.53], [7.0, -4.25, 18.61], [17.94, -3.88, 18.43], [14.98, -3.34, 18.5], [12.02, -2.62, 18.53], [9.03, -2.16, 18.51], [5.99, -1.6, 18.4], [4.98, -6.58, 18.49], [2.0, -6.07, 18.4], [16.96, -1.17, 18.32], [13.97, -0.44, 18.32], [10.95, 0.21, 18.43], [7.99, 0.69, 18.52], [8.03, -7.13, 18.57], [3.89, -3.72, 18.49], [0.98, -3.05, 18.32], [15.96, 1.76, 18.38], [12.97, 2.33, 18.62], [3.01, -0.92, 18.32], [3.0, -8.7, 18.33], [2.6, -5.1, 20.08], [2.6, -0.89, 20.22], [5.61, -5.18, 19.99], [5.53, -0.87, 20.19], [8.58, -5.18, 19.93], [8.48, -0.85, 20.08], [11.48, -5.02, 20.03], [11.48, -0.91, 20.07], [14.46, -5.02, 19.99], [14.42, -0.83, 20.17], [17.39, -5.05, 20.1], [17.35, -0.87, 20.23], [17.5, 3.38, 20.18], [4.01, -0.26, 1.32], [6.96, -4.5, 1.25], [7.0, -0.26, 1.23], [9.94, -4.48, 1.28], [9.96, -0.27, 1.2], [12.96, -4.48, 1.3], [12.91, -0.27, 1.26], [15.91, -4.47, 1.28], [15.88, -0.25, 1.35], [18.84, -4.48, 1.26], [18.94, -0.25, 1.26], [0.97, -0.27, 1.31], [4.0, -4.49, 1.25], [6.98, -6.61, 3.35], [6.97, -2.4, 3.34], [9.98, -6.6, 3.35], [9.94, -2.4, 3.32], [9.95, 1.82, 3.31], [12.92, -2.4, 3.36], [12.91, 1.83, 3.34], [15.92, -2.39, 3.35], [15.9, 1.82, 3.36], [18.88, -2.39, 3.33], [0.99, -2.38, 3.34], [3.94, -6.61, 3.32], [3.99, -2.39, 3.33], [6.96, -4.53, 5.46], [6.99, -0.31, 5.44], [9.94, -4.56, 5.45], [9.94, -0.31, 5.25], [12.95, -4.49, 5.47], [12.89, -0.3, 5.46], [15.9, -4.52, 5.49], [15.93, -0.29, 5.45], [18.85, -4.53, 5.48], [18.88, -0.3, 5.49], [0.98, -0.3, 5.46], [3.96, -4.52, 5.48], [3.99, -0.3, 5.45], [6.92, -2.46, 7.52], [10.01, -6.71, 7.51], [9.93, -2.69, 7.48], [10.01, 2.0, 7.54], [12.94, -2.43, 7.51], [12.86, 1.79, 7.54], [15.91, -2.41, 7.6], [15.9, 1.8, 7.55], [18.84, -2.43, 7.57], [0.99, -2.42, 7.54], [3.93, -6.65, 7.49], [3.94, -2.44, 7.54], [6.95, -6.66, 7.47], [6.91, -0.37, 9.76], [9.98, -4.74, 9.57], [9.83, -0.55, 10.11], [12.9, -4.58, 9.58], [12.77, -0.37, 9.41], [15.84, -4.55, 9.75], [15.94, -0.38, 9.65], [18.79, -4.54, 9.61], [18.89, -0.37, 9.72], [0.94, -0.29, 9.52], [3.94, -4.58, 9.58], [3.91, -0.32, 9.6], [6.93, -4.6, 9.62], [8.03, -7.15, 11.47], [5.02, -6.51, 11.47], [2.02, -5.82, 11.37], [12.97, -5.52, 11.26], [9.98, -4.91, 11.44], [7.05, -4.34, 11.47], [4.15, -3.71, 11.26], [18.9, 1.02, 11.19], [17.93, -3.93, 11.28], [14.98, -3.42, 11.36], [11.92, -2.76, 11.45], [9.01, -1.96, 11.36], [6.08, -1.4, 11.35], [3.04, -0.89, 11.3], [20.88, -4.5, 11.23], [16.89, -1.08, 11.29], [13.92, -0.54, 11.17], [10.95, 0.17, 11.41], [8.04, 0.64, 11.38], [15.86, 1.73, 11.26], [12.93, 2.41, 11.16], [6.38, 0.21, 12.5], [6.36, -7.62, 12.39], [3.34, -7.01, 12.38], [11.32, 1.8, 12.47], [11.33, -6.04, 12.36], [8.35, -5.45, 12.45], [5.36, -4.85, 12.46], [2.35, -4.24, 12.45], [16.28, 3.41, 12.41], [16.26, -4.43, 12.46], [13.27, -3.84, 12.41], [10.28, -3.22, 12.4], [7.37, -2.63, 12.37], [4.41, -2.03, 12.33], [1.4, -1.42, 12.3], [18.24, -2.22, 12.34], [15.22, -1.65, 12.32], [12.28, -1.04, 12.34], [9.3, -0.4, 12.65], [17.24, 0.58, 12.39], [14.29, 1.18, 12.44], [9.66, -6.58, 13.74], [6.68, -6.01, 13.73], [3.69, -5.38, 13.68], [14.61, -4.98, 13.7], [11.64, -4.38, 13.72], [8.66, -3.76, 13.72], [5.69, -3.16, 13.68], [2.7, -2.54, 13.62], [19.57, -3.36, 13.64], [16.6, -2.76, 13.65], [13.63, -2.17, 13.66], [10.66, -1.57, 13.73], [7.67, -0.98, 13.76], [4.69, -0.37, 13.72], [4.67, -8.22, 13.66], [18.59, -0.55, 13.64], [15.6, 0.03, 13.63], [12.64, 0.64, 13.66], [9.65, 1.28, 13.72], [17.6, 2.25, 13.61], [14.6, 2.83, 13.64], [7.99, 0.74, 14.97], [7.98, -7.12, 14.97], [5.0, -6.52, 14.92], [12.96, 2.33, 14.9], [12.97, -5.52, 14.91], [10.01, -4.93, 14.93], [7.01, -4.34, 14.94], [4.02, -3.7, 14.88], [3.02, -8.75, 14.82], [17.92, -3.95, 14.84], [14.94, -3.32, 14.89], [11.97, -2.69, 14.92], [8.98, -2.11, 14.96], [6.03, -1.5, 14.92], [3.02, -0.92, 14.85], [2.01, -5.92, 14.86], [16.94, -1.1, 14.85], [13.96, -0.49, 14.87], [11.01, 0.12, 14.93], [1.02, -3.09, 14.86], [15.91, 1.72, 14.87], [11.31, -6.04, 16.16], [8.32, -5.46, 16.19], [5.33, -4.89, 16.16], [16.26, -4.46, 16.1], [13.29, -3.84, 16.15], [10.32, -3.24, 16.16], [7.33, -2.67, 16.15], [4.34, -2.05, 16.1], [3.34, -7.06, 16.06], [18.25, -2.23, 16.05], [15.28, -1.63, 16.08], [12.31, -1.02, 16.12], [9.32, -0.44, 16.15], [6.34, 0.15, 16.16], [6.35, -7.65, 16.12], [2.35, -4.27, 16.09], [17.26, 0.57, 16.06], [14.29, 1.19, 16.08], [11.32, 1.8, 16.11], [1.36, -1.42, 16.05], [19.24, -5.06, 16.05], [2.5, -2.37, 1.21], [5.46, -6.6, 1.22], [5.51, -2.4, 1.18], [8.49, -6.57, 1.23], [8.46, -2.4, 1.15], [8.49, 1.88, 1.18], [11.43, -2.41, 1.21], [11.42, 1.86, 1.15], [14.42, -2.38, 1.23], [14.4, 1.86, 1.25], [17.42, -2.34, 1.18], [17.39, 1.85, 1.21], [2.46, -6.59, 1.17], [2.48, -0.28, 3.36], [5.46, -4.51, 3.34], [5.5, -0.29, 3.34], [8.45, -4.49, 3.36], [8.44, -0.29, 3.28], [11.44, -4.5, 3.38], [11.45, -0.28, 3.3], [14.43, -4.5, 3.37], [14.4, -0.29, 3.37], [17.4, -4.49, 3.37], [17.41, -0.28, 3.37], [17.37, 3.94, 3.36], [2.49, -4.5, 3.35], [5.45, -6.63, 5.42], [5.47, -2.41, 5.45], [8.48, -6.66, 5.46], [8.47, -2.39, 5.49], [11.49, -6.67, 5.47], [11.4, -2.38, 5.48], [11.4, 1.79, 5.47], [14.43, -2.38, 5.49], [14.39, 1.79, 5.48], [17.39, -2.4, 5.49], [17.39, 1.81, 5.46], [2.45, -6.63, 5.45], [2.48, -2.41, 5.45], [5.44, -4.54, 7.59], [5.5, -0.35, 7.6], [8.42, -4.58, 7.64], [11.45, -4.58, 7.56], [9.87, -0.35, 7.71], [14.46, -4.5, 7.67], [14.43, -0.29, 7.58], [17.36, -4.56, 7.65], [17.39, -0.28, 7.66], [20.34, -4.56, 7.58], [2.43, -4.51, 7.64], [2.48, -0.32, 7.56], [5.39, -2.41, 9.7], [8.38, -6.75, 9.57], [11.45, -6.86, 9.57], [11.47, -2.46, 9.57], [11.39, 1.67, 9.81], [14.36, -2.36, 9.72], [14.37, 1.62, 9.77], [17.41, -2.44, 9.73], [17.32, 1.84, 9.84], [2.48, -6.69, 9.63], [2.37, -2.34, 9.81], [5.4, -6.65, 9.57], [8.5, -2.54, 9.5]]}, "notes_on_the_results": {"doubts": ["At the interface a lone Ru vacancy's lowest route passes through antisites in r²SCAN. Those weren't sought systematically beside the guest, so the guest's barrier may be too high, and its values don't compare with that vacancy's."]}, "run_times": ["search for forms and paths on the learned potential PET-MAD (302 atoms): 29,873 s on 16 vCPUs (AMD EPYC 9755).", "r²SCAN relaxations of forms, paths and saddles in the DFT code, 18 runs (302 atoms): 16 to 191 s each on one H100.", "force constants on the learned potential PET-MAD, from which DFT's optimiser starts, 11 runs (302 atoms): 105 to 767 s each on 8 vCPUs (AMD EPYC 9755).", "search for forms and paths on the learned potential PET-MAD, 16 runs (127 to 302 atoms): 3 to 1,906 s each on 8 vCPUs (AMD EPYC, AMD EPYC 9755, Intel Xeon).", "r²SCAN single point, with a search for lower electronic states, in the DFT code, 18 runs (127 to 432 atoms): 37 to 190 s each on one H100.", "PBEsol stresses of the perfect crystal, for its lattice, in the DFT code (2 atoms): 5 s on 16 vCPUs (AMD EPYC).", "PBEsol single point, with a search for lower electronic states, in the DFT code, 7 runs (127 to 302 atoms): 22 to 42 s each on one H100.", "RPBE stresses of the perfect crystal, for its lattice, in the DFT code (2 atoms): 5 s on 16 vCPUs (AMD EPYC).", "RPBE single point, with a search for lower electronic states, in the DFT code, 7 runs (127 to 302 atoms): 23 to 41 s each on one H100.", "PBEsol single point, with a search for lower electronic states, in the DFT code, 2 runs (128 to 303 atoms): 22 to 40 s each on one H200.", "RPBE single point, with a search for lower electronic states, in the DFT code, 2 runs (128 to 303 atoms): 21 to 39 s each on one H200.", "r²SCAN relaxations of forms, paths and saddles in the DFT code, 10 runs (127 atoms): 195 to 922 s each on 8 vCPUs (AMD EPYC 9755).", "r²SCAN single point, with a search for lower electronic states, in the DFT code (128 atoms): 307 s on 16 vCPUs (AMD EPYC).", "r²SCAN relaxation (127 atoms): 112 s on 8 vCPUs (AMD EPYC).", "r²SCAN single point, with a search for lower electronic states, in the DFT code (128 atoms): 28 s on one H200.", "r²SCAN relaxation (431 atoms): 20 s on one H100."]}